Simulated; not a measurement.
{"formula": "CrCl3·6H2O", "space_group": "C2/c", "property": "band gap", "method": {"name": "HSE06, without phonons or spin–orbit coupling", "program": "dft", "known_error": "In our tests on 44 magnetic insulators of 3d metals, HSE06 missed the measured gap, mostly an edge of absorption, by 0.7 eV on average, and was usually too wide."}, "notes": ["Excitations within a partly filled d shell can absorb light far below this gap.", "The remaining notes are on the crystal's structure and ground state.", "r²SCAN+U+rVV10 can choose the wrong magnetic order, or give one to a crystal that really has none."], "caution": "The crystal's structure or ground state is in some doubt; see the notes after the results.", "structure": {"cell": {"a": 12.068, "b": 6.496, "c": 11.562, "beta": 94.58}, "sites": [["Cr", "4c", 0.25, 0.25, 0], ["O", "8f", 0.1044, 0.1891, 0.0657], ["O", "8f", 0.0786, 0.2451, 0.5679], ["O", "8f", 0.1982, 0.4774, 0.4365], ["H", "8f", 0.0366, 0.2081, 0.0106], ["H", "8f", 0.0887, 0.2609, 0.1375], ["H", "8f", 0.0662, 0.31, 0.642], ["H", "8f", 0.1514, 0.4789, 0.3633], ["H", "8f", 0.1127, 0.1118, 0.5864], ["H", "8f", 0.1601, 0.3865, 0.4901], ["Cl", "4e", 0, 0.4439, 0.25], ["Cl", "8f", 0.1854, 0.0838, 0.8319]], "relaxed_in": "r²SCAN+U+rVV10 (U = 1 eV on Cr)", "starting_structure": "a calculated one from the Materials Cloud three-dimensional crystals database, as copied in the data set Massive Atomic Diversity"}, "values": {"band_gap_eV": 4.57, "gap_type": "direct", "valence_top_at": "Γ", "conduction_bottom_at": "Γ", "least_direct_gap_eV": 4.57, "sizes_of_the_largest_moments_within_atomic_spheres_μB": {"Cr": 2.49}}, "ground_state": {"method": "r²SCAN+U+rVV10", "program": "dft", "energy_above_hull_meV_per_atom": 0, "band_gap_eV": 3.32, "magnetic_order": "ferromagnetic", "kind_of_order_is_decided_in_this_method": false}, "notes_on_the_results": {"notes": ["Both edges belong to the majority spin.", "The remaining notes are on the crystal's structure and ground state.", "The magnetic order is undecided, since the lowest states are too close to rank with confidence.", "The gap depends on the order: in r²SCAN+U+rVV10 and on the same k-points, another state, with opposed spins and no net moment, has a gap that is 0.13 eV wider."]}, "run_times": {"this_property": ["HSE06 single point with band energies (44 atoms, 18 k-points, bands at 4 k-points, spin-polarised): 43 s on 16 vCPUs (AMD EPYC)."]}}